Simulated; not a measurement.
{"formula": "NpRh3Zn2", "space_group": "P-3m1", "property": "orbital make-up of the electronic states", "method": {"name": "r²SCAN, with Löwdin's projections of the states", "program": "our DFT code", "known_error": "In our tests on 61 crystals, our DFT code and VASP agreed within 0.05 eV on a centre and 1 point on a share nine times in ten, but another choice of orbitals often changes a share by 10 to 60% of itself, and typically moves a centre by 0.1 eV, or by 0.3 for an early metal's d and 0.7 for a metal's p."}, "notes": ["Our DFT code projects the states on free atoms' orbitals, made orthogonal by Löwdin's method, and our own script averages over energy, so counts and shares are approximate.", "A shell's centre is the mean energy of the middle 80% of its filled states, over all its element's atoms, and its marks are the means around their 10% and 90% points. Its count includes its share of the bonds, so a formally empty shell has one too.", "In our tests against measurement (in arXiv:1505.05245 and arXiv:2007.11150), r²SCAN put the d states of Zn and Cd 1.6 to 3.2 eV too high.", "Energies are from the Fermi level, and states are counted down to −12 eV, or −17 for Np 6d and Zn 3d. A shell may have gaps between its marks, so its centre is a mean and needn't be a level. Weight in a distant band can pull a mark far out, and the centre too.", "In reality the 5f states of Np are much changed by spin–orbit coupling and by correlation, which are left out, so their figures are only a rough guide.", "Densities of states are of both spins, and are converged to about 5%, except beside narrow peaks and in dips. Those at the Fermi level are averaged over about 0.1 eV, so beside a steep edge they take in its tail.", "The rest of the states lies in shells that aren't named, such as most elements' outer s, or in no orbital, as between the atoms. Most metals' empty p shells aren't projected on, so their neighbours' counts and shares take in part of that weight.", "The d shell of Np is wide enough to take in part of the neighbours' states, so its weight in the filled states and at the Fermi level can be too high.", "The remaining notes are on the crystal's structure and ground state.", "A partly filled 5f shell has several states in r²SCAN, and a calculation can end in one that is up to 0.1 eV per atom above the lowest, with another gap and another ranking of the magnetic orders. In our tests, r²SCAN's volumes for metals with moments on uranium, plutonium or americium ran from 6% too small to 15% too large.", "The ground state's moments on neptunium are the spins alone, without the orbital moments that spin–orbit coupling brings. The real moments on neptunium, and their order, may be quite different, and in many such metals they vanish.", "DFT can miss strong correlation in the 5f bands of neptunium, so the real states at the Fermi level may be quite different.", "r²SCAN can give a metal moments that are too large, or that the real one lacks, and can choose the wrong order."], "caution": "The crystal's structure or ground state is in some doubt; see the notes after the results.", "values": {"filled_shells": {"Np 6d": {"electrons_per_atom": 3.0, "centre_eV": -3.57, "lower_mark_eV": -6.2, "upper_mark_eV": -1.2}, "Np 5f": {"electrons_per_atom": 4.1, "centre_eV": -1.13, "lower_mark_eV": -3.1, "upper_mark_eV": -0.2}, "Rh 4d": {"electrons_per_atom": 8.5, "centre_eV": -2.66, "lower_mark_eV": -4.6, "upper_mark_eV": -1.1}, "Zn 3d": {"electrons_per_atom": 10.0, "centre_eV": -7.26, "lower_mark_eV": -7.4, "upper_mark_eV": -6.7}}, "states_at_the_fermi_level_per_eV_per_atom": 0.48, "mean_states_per_eV_per_atom_in_ranges_from_the_fermi_level": {"−1.5 to 0 eV": 0.87, "−0.3 to 0 eV": 0.78, "0 to 0.3 eV": 0.48, "0 to 1.5 eV": 0.75}, "shares_at_the_fermi_level_percent": {"Np 5f": 40, "Rh 4d": 36, "Np 6d": 8, "the rest": 15}, "states_at_the_fermi_level_per_eV_per_atom_of_its_element": {"Np 6d": 0.24, "Np 5f": 1.14, "Rh 4d": 0.34, "Zn 3d": 0.007}}, "structure": {"cell": {"a": 4.437, "c": 5.437}, "sites": [["Np", "1a", 0, 0, 0], ["Rh", "1b", 0, 0, 0.5], ["Rh", "2d", "1/3", "2/3", 0.1925], ["Zn", "2d", "1/3", "2/3", 0.6616]], "relaxed_in": "r²SCAN", "starting_structure": "a calculated one from the Alexandria database"}, "ground_state": {"method": "r²SCAN", "program": "our DFT code", "energy_above_hull_meV_per_atom": 0, "magnetic_order": "ferromagnetic"}, "notes_on_the_results": {"notes": ["Within 1.5 eV of the Fermi level the density of states, per eV and atom and averaged over about 0.1 eV, is highest (1.52) at +1.35 eV. Within 1.5 eV of the Fermi level it is lowest (0.28) at +0.55 eV.", "The remaining notes are on the crystal's structure and ground state.", "Spin–orbit coupling takes the ground state's density of states at the Fermi level from 0.48 to 0.73 per eV per atom. So large a change may come from a sharp peak, and is then unreliable."]}, "run_times": {"this_property": ["Our DFT code, r²SCAN single point with density of states (6 atoms, 567 k-points, 3,468-point k-mesh for the density of states, spin-polarised): 52 s on 16 vCPUs (Intel Xeon)."]}}